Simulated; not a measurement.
{"property": "capture of carriers at a defect's level", "host": "monoclinic HfO₂", "formula": "HfO2", "space_group": "P2_1/c", "defect": "an interstitial N next to an interstitial N", "symbol": "N_i–N_i", "level": "(+2/+1)", "method": "Every value is calculated by DFT, and not measured, in our plane-wave PAW DFT code. Each is under its method's name: the screened hybrid HSE06; DD-r²SCAN, which is r²SCAN with a share of 1/ε∞ = 0.22 of unscreened exact exchange; the middle-range hybrid HISS; or plain r²SCAN, whose gap is too narrow. The cell has 144 sites, on r²SCAN's lattice, with one mean-value k-point and smooth cutoffs centred on 510 eV (HSE06 and HISS) and 540 eV (DD-r²SCAN and r²SCAN). Each charge's start came from a search of many sites, shapes and spins in r²SCAN and HSE06, on an earlier build. HSE06 relaxed those starts. To find two states that a downhill path joins, one charge's structure is then given the other charge and relaxed. Each method relaxed both states at those spins, and followed each along the line through the minima, with closed shells kept unpolarised. Lower electronic states were searched for at both minima's structures, and not at the other points. The points take a looser SCF tolerance than the default, which moved a test's energy by under 0.2 meV. Where the carrier leaves its orbital on the defect, the difference of the two curves is extended as a straight line. Levels have Kumagai and Oba's correction (Phys. Rev. B 89, 195205), and count from that method's own band edges. The ions beyond the cell are added, as a second vibration that a point charge displaces, to the relaxation energies, Huang–Rhys factors, light, barriers and cross-sections. Cross-sections follow Alkauskas, Yan and Van de Walle (Phys. Rev. B 90, 075202), on each method's anharmonic curves. All take HSE06's electron–phonon coupling with the bands within 26 meV of the edge, uncorrected for the cell's charge, and a point charge's Sommerfeld factor at HSE06's harmonic mean mass. That analysis is by our own code. There is no spin–orbit coupling, dispersion term, vibrational entropy or narrowing of the gap by vibrations.", "lab_check": {"result": "This kind missed most of the marks that were set before it was compared with measurements. Only its levels passed. The figures are HSE06's, mostly for Si, Ge and GaN, and no gate oxide or silicon nitride was checked.", "levels": "Passed in HSE06 and DD-r²SCAN, and missed in the other two. 55 of 57 were found, and missed by 0.13 eV on average (10% of the gap), and by up to 0.67. DD-r²SCAN's missed by 0.13, HISS's by 0.18 and r²SCAN's by 0.28. Differences within a host missed by 0.14 eV, which is 90% of their mean size, though those over 0.2 eV had the right sign in 93% of pairs. The only three in oxides (Ga₂O₃ and ZnO) were all about 0.4 eV too shallow (34 to 71% of their depth). HSE06's gaps of GaN and AlN are 8% too narrow, and the other hybrids' 5 to 16% too wide. Oxides' gaps may be further off.", "relaxation_energies": "Missed. 20 were too large by 0.17 eV on average (53% of the measured mean), as an offset and not a factor, and the other hybrids' were larger still. In GaN about 0.07 eV of that comes from how the measured ones are defined. Changes within a host were good to 28%, and those over 0.1 eV had the right sign in 96% of pairs. Ten phonon energies were 37% too low, largely as they leave out the ions beyond the cell.", "light": "Missed. All 16 energies were too low, by 0.45 eV on average (17%; DD-r²SCAN's missed by 12% and HISS's by 11%) and by up to 1.3 in ZnO, though changes over 0.2 eV within a host all had the right sign. Ten widths in GaN were within 11% on average, but their order was unreliable.", "cross_sections": "Missed badly. 30 of 44 got a value. The 16 that release under three times their relaxation energy were off by a median factor of 10, and by up to 10⁵. The other 14 were off by a median factor of about 6,000, and by up to 10¹⁰ or more, nearly all too low, as were all 7 at attractive centres.", "barriers": "Missed. The cross-sections' own had a value for only 11, which missed by 0.02 eV on average, or as much as their size. Of the 16 classical barriers on the curves, 8 were under 0.1 eV, and the rest were 0.12 to 2.3 eV. So a high barrier or a small cross-section here doesn't show that the real capture is slow."}, "known_error": "A random sample, of 69 levels of 25 defects, was repeated in HSE06 in a cell about twice as large, at one k-point. In gaps over 2 eV the levels moved by 0.3% of the gap on average, the relaxation energies by 1.5% of their mean and the barriers by 5% of theirs. In narrower gaps those were 1.3%, 7% and 27%, the last mostly in a few cases. Cross-sections typically moved under twofold, but at worst by over 10⁵ (in Ge). By the later, fuller set of those repeats, about one in nine distances between the minima, and one in seven Huang–Rhys factors, moved by 10% or more. Searching 26 crossings in all coordinates changed their barriers by about 20% of their mean, and lowered 5 by over 0.1 eV. In a small cell, VASP's HSE06 repeated 172 sums of the two relaxation energies to 0.3% of their mean in the wider gaps, and to 0.5% in the narrower. In one more it ended in another electronic state, and was 55% higher. A barrier that rests on an extended curve is rough. Searching 61 defects again, with three times the random moves, found a lower state at 7 of their 183 stable charges (4%).", "definitions": "Q is the mass-weighted distance along the straight line from the higher charge's minimum (x = 0) to the lower's (x = 1). A charge's relaxation energy is its energy at the other's structure above its own minimum. Its phonon energy is from the cell's curvature along Q about that minimum, and its Huang–Rhys factor counts the phonons in its relaxation. A barrier on the curves is the least classical energy at which the two states meet, with the carrier at its band's edge. Tunnelling or a crossing off the line can make a real activation energy far lower, and a repulsive centre's field adds to it. Marcus's is (released − λ)²/4λ, for the mean relaxation energy λ, where the two are within twofold. A capture is inverted if it releases more than the final charge's relaxation energy. Light's energies are vertical ones, between the level and that band's edge. They're given where they lie in the gap and both charges keep the carrier on the defect, and don't show that it glows. A width is at half height, for a Gaussian. It takes one vibration along the line for all those in the cell, and so is narrower than they would give wherever soft and stiff ones both take part. A cross-section is for direct capture by many phonons alone, into one final structure, and is the coefficient over √(3kT/m), with the density-of-states mass. It leaves out capture through excited or hydrogen-like states, other vibrations, Auger capture and light, so a real one can be far larger. The carrier is taken to be in its band, though many oxides trap holes by themselves. A host's atom between the sites, with an empty site beside it, has sometimes just swung aside by about 1 Å, with its bonds whole. A small v is a vacancy.", "notes_with_values_in_HSE06_unless_they_name_another_method": ["In this host HSE06 traps a hole with no defect, about 0.11 eV from its band's edge. So a defect binds one only by as much as its level is deeper than that.", "Some of these results are doubtful; see the notes after them."], "band_gap_eV": {"HSE06": 5.72, "DD-r²SCAN": 6.58, "HISS": 6.58, "r²SCAN": 4.59}, "level_above_valence_band_eV": {"HSE06": 2.35, "DD-r²SCAN": 2.68, "HISS": 2.88, "r²SCAN": 1.51}, "distance_between_the_minima_u½Å": {"HSE06": 5.13, "DD-r²SCAN": 5.06, "HISS": 4.89, "r²SCAN": 5.29}, "longest_move_of_an_atom_Å": {"HSE06": 0.49, "DD-r²SCAN": 0.48, "HISS": 0.46, "r²SCAN": 0.5}, "part_of_each_relaxation_energy_from_ions_beyond_the_cell_eV": 0.28, "states": [{"charge": 2, "net_spin_μB": 0, "structure_in_HSE06": "One N lies between the sites, with 1 N at 1.22 Å, 1 O at 1.27 Å and 2 Hf at 2.08 to 2.89 Å. One N lies between the sites, with 1 N at 1.22 Å, 1 O at 1.36 Å and 3 Hf at 2.56 to 2.81 Å. Those two atoms are 1.22 Å apart. Of the host's other atoms, these have drawn together: O–Hf from 3.57 to 2.85 Å. Of the host's other atoms, these have drawn apart: Hf–O from 2.04 to 2.91 Å.", "relaxation_energy_eV": {"HSE06": 1.73, "DD-r²SCAN": 1.78, "HISS": 1.89, "r²SCAN": 1.49}, "phonon_energy_meV": {"HSE06": 28, "DD-r²SCAN": 28, "HISS": 29, "r²SCAN": 26}, "Huang_Rhys_factor": {"HSE06": 56.0, "DD-r²SCAN": 56.0, "HISS": 59.0, "r²SCAN": 50.0}}, {"charge": 1, "net_spin_μB": 1, "structure_in_HSE06": "One N lies between the sites, with 1 N at 1.31 Å, 1 O at 1.37 Å and 3 Hf at 2.12 to 2.86 Å. One N lies 0.92 Å from a 3-fold site of O, with 1 N at 1.31 Å, 1 O at 1.43 Å and 3 Hf at 2.32 to 2.64 Å. Those two atoms are 1.31 Å apart.", "relaxation_energy_eV": {"HSE06": 1.78, "DD-r²SCAN": 1.84, "HISS": 1.87, "r²SCAN": 1.7}, "phonon_energy_meV": {"HSE06": 34, "DD-r²SCAN": 35, "HISS": 37, "r²SCAN": 31}, "Huang_Rhys_factor": {"HSE06": 47.0, "DD-r²SCAN": 48.0, "HISS": 46.0, "r²SCAN": 49.0}}], "electron_capture": {"reaction": "N_i–N_i(+2) + e⁻ → N_i–N_i(+1)", "centre": "attractive", "energy_released_eV": {"HSE06": 3.37, "DD-r²SCAN": 3.9, "HISS": 3.7, "r²SCAN": 3.08}, "barrier_on_the_curves_eV": {"HSE06": "not found, as the level stops moving", "DD-r²SCAN": "not found, as the level stops moving", "HISS": "not found, as the level stops moving"}, "Marcus's_barrier_eV": {"HSE06": 0.37, "DD-r²SCAN": 0.6, "HISS": 0.44, "r²SCAN": 0.34}, "emitted_light_eV": {"HSE06": 1.59, "DD-r²SCAN": 2.06, "HISS": 1.83, "r²SCAN": 1.37}, "its_width_at_0_K_eV": {"HSE06": 0.41, "DD-r²SCAN": 0.41, "HISS": 0.42, "r²SCAN": 0.41}, "absorbed_light_that_frees_the_carrier_eV": {"HSE06": 5.1, "DD-r²SCAN": 5.68, "HISS": 5.58, "r²SCAN": 4.57}, "doubts_on_the_cross_section": "An attractive centre often captures much faster through its hydrogen-like states.", "direct_multiphonon_cross_section_at_300_K_cm²": {"r²SCAN": 4.3e-20}, "in_HSE06": {"coupling_eV_per_u½Å": 0.018, "coupling_taken_at": "N_i–N_i(+1)", "Sommerfeld_factor_at_300_K": 21.0}}, "hole_capture": {"reaction": "N_i–N_i(+1) + h⁺ → N_i–N_i(+2)", "centre": "repulsive", "energy_released_eV": {"HSE06": 2.35, "DD-r²SCAN": 2.68, "HISS": 2.88, "r²SCAN": 1.51}, "barrier_on_the_curves_eV": {"r²SCAN": 0.0}, "Marcus's_barrier_eV": {"HSE06": 0.05, "DD-r²SCAN": 0.1, "HISS": 0.13, "r²SCAN": 0.0}, "emitted_light_eV": {"HSE06": 0.62, "DD-r²SCAN": 0.9, "HISS": 0.99}, "its_width_at_0_K_eV": {"DD-r²SCAN": 0.52, "HISS": 0.55}, "absorbed_light_that_frees_the_carrier_eV": {"HSE06": 4.13, "DD-r²SCAN": 4.52, "HISS": 4.75, "r²SCAN": 3.21}, "doubts_on_the_cross_section": "With the coupling at N_i–N_i(+1) instead, HSE06 gives 1.7e-20 cm².", "direct_multiphonon_cross_section_at_300_K_cm²": {"HSE06": 9e-18, "DD-r²SCAN": 5.9e-19, "HISS": 3.7e-19, "r²SCAN": 1.7e-16}, "its_range_among_the_hybrids_in_decades": 1.4, "in_HSE06": {"coupling_eV_per_u½Å": 0.032, "coupling_taken_at": "N_i–N_i(+2)", "Sommerfeld_factor_at_300_K": 0.0014, "coefficient_at_300_K_cm³_per_s": 5.9e-11, "cross_section_cm²": {"150 K": 7.7e-19, "450 K": 3.4e-17}, "its_activation_energy_near_300_K_eV": 0.09}}, "agreement_between_methods": {"the_level_lies": {"in the gap's lower half": "HSE06, DD-r²SCAN, HISS and r²SCAN"}, "the_electron's_capture_is": {"inverted": "HSE06, DD-r²SCAN, HISS and r²SCAN"}, "the_hole's_capture_is": {"inverted": "HSE06, DD-r²SCAN, HISS and r²SCAN"}, "range_of_λ_among_the_hybrids_as_percent_of_its_mean": 7}, "atoms_in_HSE06": {"orbital_that_takes_the_carrier": "By Löwdin's projections at x = 0.4 and one k-point, which can make like atoms differ, it has 31% on N2 (mostly p), 29% on N1 (mostly p), 9% on O1 (mostly p) and 7% on O2 (mostly p), and 1% on the half of the atoms that is furthest from the defect.", "bonds_and_near_distances_that_change_most_Å_from_+2_to_+1": ["Hf4–N2 3.336 → 2.864", "Hf1–O1 2.906 → 2.511", "Hf3–N1 2.678 → 2.317", "O10–Hf1 2.845 → 3.179", "Hf4–N1 2.907 → 3.127", "Hf1–N1 2.808 → 2.636"], "columns": "atom | place at x = 0, in Å from the defect's middle | move to x = 1, in Å | moments at x = 0 and 1, in μB | Bader charges likewise", "nearest_atoms": ["N1 | 0.46 -0.39 0.10 | 0.09 -0.11 0.29 | 0.00 0.26 | 0.03 -0.27", "N2 | -0.46 0.39 -0.10 | 0.21 -0.27 -0.34 | 0.00 0.34 | 0.06 -0.15", "O1 | -0.28 1.61 -0.38 | -0.08 -0.14 0.15 | 0.00 0.11 | -0.79 -0.88", "O2 | -0.16 -1.40 0.78 | -0.10 -0.16 0.13 | 0.00 0.10 | -0.82 -0.88", "Hf1 | -2.29 -0.21 0.67 | 0.22 0.03 -0.07 | 0.00 0.03 | 2.68 2.71", "O3 | -1.07 0.53 2.27 | 0.07 0.04 0.00 | 0.00 0.01 | -1.36 -1.36", "O4 | 1.83 1.15 1.49 | 0.10 0.05 0.03 | 0.00 0.01 | -1.39 -1.39", "O5 | 0.46 -2.03 -1.84 | -0.01 -0.01 -0.01 | 0.00 0.00 | -1.35 -1.35", "Hf2 | 1.29 -2.81 -0.03 | -0.03 0.06 0.01 | 0.00 0.03 | 2.78 2.76", "O6 | -2.80 1.00 -1.06 | 0.00 -0.02 -0.03 | 0.00 0.00 | -1.41 -1.41", "O7 | 2.21 -1.59 1.68 | 0.07 -0.03 0.03 | 0.00 0.00 | -1.40 -1.40", "O8 | 2.31 1.03 -1.16 | -0.03 -0.03 0.02 | 0.00 0.00 | -1.40 -1.40", "Hf3 | 0.75 -0.48 2.76 | 0.01 0.01 -0.07 | 0.00 0.02 | 2.77 2.76", "O9 | -0.10 0.62 -2.81 | 0.04 0.08 -0.10 | 0.00 0.03 | -1.36 -1.34", "Hf4 | 1.63 -0.49 -2.56 | -0.03 0.00 0.00 | 0.00 0.01 | 2.78 2.78", "O10 | -5.00 -1.07 0.75 | -0.09 -0.07 0.03 | 0.00 0.00 | -1.37 -1.37"]}, "curves_in_HSE06": {"columns": "x | Q in u½Å | the cell's energy in eV above its own minimum, of N_i–N_i(+2) | of N_i–N_i(+1). Brackets mark a point that the curve leaves out, as one charge's electrons are changing their state there or before it, and a dash one that wasn't obtained.", "points": ["-0.81 | -4.17 | 2.596 | (4.240)", "-0.62 | -3.18 | 1.414 | 3.170", "-0.43 | -2.22 | 0.627 | 2.431", "-0.28 | -1.44 | 0.236 | 2.008", "0.00 | 0.00 | 0.000 | 1.495", "0.20 | 1.03 | 0.079 | 1.188", "0.40 | 2.05 | 0.266 | 0.841", "0.60 | 3.08 | 0.533 | 0.460", "0.80 | 4.10 | 0.908 | 0.135", "1.00 | 5.13 | 1.446 | 0.000", "1.21 | 6.21 | 2.237 | 0.184", "1.38 | 7.06 | 3.040 | 0.610", "1.56 | 8.02 | 4.125 | 1.397", "1.77 | 9.06 | (5.466) | 2.583"]}, "host_crystal": {"primitive_cell_Å": ["5.1136 0.0000 -0.0068", "0.0000 5.1816 0.0000", "-0.8647 0.0000 5.2237"], "supercell_matrix": [[-1, 2, -1], [1, 2, 1], [2, -1, -1]], "nearest_image_Å": 12.4, "means_over_directions_in_r²SCAN": {"optical_permittivity": 4.55, "static_permittivity": 17.6, "mean_longitudinal_optical_phonon_meV": 83}, "masses_of_one_band_and_valley_in_HSE06": {"electron": {"density_of_states": 1.6, "harmonic_mean": 1.3}, "hole": {"density_of_states": 3.1, "harmonic_mean": 2.7}}}, "notes_on_the_results": {"notes_with_values_in_HSE06_unless_they_name_another_method": ["This N_i–N_i(+2) lies 0.21 eV above the lowest that was found at that charge, and so is metastable. The level between the two charges' lowest states is at 2.56 eV from the valence band's edge.", "N_i–N_i(+1) is never the lowest charge (a negative U), by at least 0.64 eV: +2 and 0 are equal at 1.92 eV from the valence band's edge.", "In HSE06, DD-r²SCAN and HISS the level stops moving along the line before it reaches the conduction band. An excited state, which an extended curve may follow, or other motions could still take it there, so this doesn't show that electrons are captured slowly."]}, "run_times": ["HSE06 relaxation and search for lower electronic states in our DFT code, 4 runs (146 atoms): 30 to 62 s each on one H100.", "HSE06 in our DFT code: both charges' relaxations, the points of both curves, and the searches for lower electronic states (146 atoms): 252 s on one H100.", "HSE06 relaxation of the perfect supercell, and band edges in the primitive cell, in our DFT code (144 atoms): 19 s on one H200.", "HSE06 electron–phonon couplings with the band edges in our DFT code (146 atoms): 163 s on one H100.", "DD-r²SCAN in our DFT code: both charges' relaxations, the points of both curves, and the searches for lower electronic states (146 atoms): 334 s on one H100.", "DD-r²SCAN relaxation of the perfect supercell, and band edges in the primitive cell, in our DFT code (144 atoms): 17 s on one H200.", "HISS in our DFT code: both charges' relaxations, the points of both curves, and the searches for lower electronic states (146 atoms): 295 s on one H100.", "HISS relaxation of the perfect supercell, and band edges in the primitive cell, in our DFT code (144 atoms): 49 s on one H200.", "r²SCAN in our DFT code: both charges' relaxations, the points of both curves, and the searches for lower electronic states (146 atoms): 1,553 s on 32 vCPUs (Intel Xeon 6975P-C).", "r²SCAN relaxation of the perfect supercell, and band edges in the primitive cell, in our DFT code (144 atoms): 20 s on 32 vCPUs (AMD EPYC)."]}